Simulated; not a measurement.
{"material": "amorphous Ni₅₂B₄₀P₈", "nominal_atomic_percent": {"B": 40.0, "Ni": 52.0, "P": 8.0}, "how_its_cells_were_made": "The learned potential PET-MAD-S 1.6 cooled 6 melts of about 100 atoms (starting temperature 2100 to 2500 K) at 57 to 70 K/ps, with its pressure corrected to DFT's, to 45% of their starting temperature, and then to 300 K in a few ps. VASP, in r²SCAN at one k-point, without spin, then relaxed each glass's atoms and volume at 0 K. So fast a quench leaves more disorder than a real glass has, and the composition may really crystallise or unmix.", "cell": "Number 5 of 6. One cell's values scatter about the glass's.", "atoms_in_the_cell": {"B": 40, "Ni": 52, "P": 8}, "structure": {"method": "A learned potential's quench, relaxed in r²SCAN by VASP.", "cubic_cell_side_angstrom": 9.696, "positions_angstrom": {"B": [[2.73, 0.62, 4.66], [9.36, 5.84, 0.97], [8.05, 7.45, 3.9], [6.61, 0.53, 5.56], [0.0, 4.15, 0.84], [3.08, 6.03, 6.29], [4.54, 6.35, 9.29], [9.43, 4.76, 2.47], [2.29, 9.12, 1.4], [5.17, 7.62, 2.5], [9.53, 3.98, 5.53], [9.6, 4.63, 7.27], [4.09, 1.89, 0.69], [6.95, 1.91, 6.62], [1.37, 7.81, 4.19], [8.27, 1.05, 5.92], [2.4, 1.94, 3.46], [3.77, 0.24, 0.95], [5.84, 4.74, 1.83], [9.1, 3.45, 3.74], [1.6, 3.56, 0.35], [0.87, 3.48, 8.29], [1.36, 9.29, 5.37], [3.41, 2.18, 4.99], [5.21, 4.74, 0.17], [6.23, 2.23, 8.24], [9.59, 0.4, 4.99], [6.43, 3.79, 8.89], [2.85, 6.12, 0.1], [4.8, 7.68, 4.43], [8.02, 6.17, 9.57], [1.75, 7.94, 2.56], [9.42, 7.04, 4.8], [6.99, 9.26, 9.6], [7.15, 7.58, 2.39], [7.52, 2.61, 9.45], [1.01, 1.59, 7.96], [8.37, 7.33, 1.06], [9.62, 5.69, 5.87], [7.63, 7.73, 8.99]], "Ni": [[0.1, 6.8, 2.77], [3.64, 4.86, 8.22], [5.82, 2.9, 1.01], [5.05, 1.24, 6.84], [1.28, 7.21, 6.12], [4.26, 2.7, 3.17], [5.59, 8.65, 6.12], [8.62, 8.88, 2.41], [8.38, 5.32, 4.19], [3.1, 7.23, 7.94], [9.55, 2.23, 9.62], [7.75, 3.07, 5.23], [6.9, 3.6, 3.05], [3.28, 8.53, 5.6], [6.22, 6.69, 0.88], [8.47, 1.43, 3.57], [3.89, 4.34, 5.17], [6.27, 5.65, 8.4], [8.11, 8.74, 5.52], [1.79, 4.47, 6.51], [5.1, 6.28, 5.99], [0.73, 2.97, 2.35], [0.9, 2.35, 4.82], [3.49, 3.7, 0.97], [1.73, 5.27, 1.6], [1.23, 0.18, 3.36], [8.45, 4.37, 8.91], [9.22, 2.59, 7.05], [8.97, 6.66, 7.69], [5.72, 3.62, 6.89], [4.79, 0.67, 4.45], [7.63, 5.13, 6.49], [1.98, 9.64, 9.02], [3.12, 6.52, 4.24], [7.55, 1.14, 1.13], [7.73, 0.94, 8.28], [5.31, 0.74, 9.25], [3.6, 8.7, 3.0], [4.15, 5.93, 1.8], [3.82, 7.99, 0.59], [2.61, 2.43, 8.75], [5.63, 8.07, 8.54], [9.08, 9.11, 9.64], [2.53, 1.01, 6.66], [1.31, 7.48, 0.62], [5.73, 9.3, 1.59], [6.41, 8.74, 3.83], [2.27, 1.48, 1.45], [0.18, 0.09, 7.03], [1.14, 4.84, 4.1], [1.08, 5.4, 8.97], [6.12, 6.08, 3.36]], "P": [[6.25, 1.46, 2.94], [0.89, 7.95, 8.21], [3.93, 9.28, 7.76], [7.02, 7.29, 6.93], [6.14, 4.55, 4.93], [3.6, 3.02, 6.86], [3.11, 4.56, 3.12], [0.01, 0.9, 1.63]]}}, "density": {"method": "The volume that VASP's r²SCAN gave after the learned potential's quench.", "known_error": "Against 31 measured amorphous metals it was 3% high on average, and its root-mean-square error in a change was 9%.", "g_per_cm3": 6.8}, "resistivity": {"method": "Calculated by the Kubo–Greenwood formula, in r²SCAN without spin, by our plane-wave PAW DFT code, at 500 eV on a shifted 3×3×3 mesh. The formula's delta function is broadened to a half-width of 0.1 eV at 1/e of its height. The conductivity is averaged over the axes. The structure is VASP's relaxed one, with no thermal motion, so the temperature enters only by the Fermi function. Spin–orbit coupling, localisation beyond the cell, and a real sample's impurities, voids and surfaces are left out.", "known_error": "It narrowly missed our bar on 93 measured amorphous metals with under 40% of Mn, Fe and Co. It was about 10% low on average, and the root-mean-square error of the logarithm was 26% (32% among films), against 53% for one constant. By a split made afterwards, the 71 that are based on transition metals give 21% against 28%, with 83% of clearly different pairs in the right order, where our bar is 85%. All ten that measure over 300 µΩ cm came out at 0.4 to 0.7 of that. Only one of the 93 held nitrogen, and none was a boride or phosphide of an early transition metal.", "cautions": ["Some of these results are doubtful; see the notes after them."], "at_300_k_microohm_cm": 196.0, "at_other_broadenings_microohm_cm": {"0.05 eV": 217.0, "0.2 eV": 190.0, "0.4 eV": 177.0}, "notes_on_the_results": {"cautions": ["In this cell, the program found no broadening at which the conductivity is level at 300 K.", "Among the checked alloys that were calculated at 100 to 200 µΩ cm, one constant did as well as this method (22%), so a small difference from another such alloy may not be real."]}}, "density_of_states": {"method": "Our sums over the same levels, in r²SCAN without spin, by our plane-wave PAW DFT code, each broadened by exp(−x²/s²) with s = 0.15 eV, and counting both spins.", "known_error": "It wasn't checked against measurements. A measured Sommerfeld coefficient is larger than the bare one, by the electrons' coupling to vibrations and spins.", "at_the_fermi_level_per_ev_and_atom": 0.37}, "run_times": ["r²SCAN ground state and Kubo–Greenwood sums in our DFT code (100 atoms): 105 s on 16 vCPUs (AMD EPYC)."]}